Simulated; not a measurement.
{"formula": "Cu3TaS4", "space_group": "P-43m", "property": "Seebeck coefficient against doping and temperature", "of": {"carriers": "holes"}, "method": {"name": "Boltzmann equation at a constant relaxation time, on HSE06's bands with spin–orbit coupling, as our own script fitted them to its levels and r²SCAN's", "program": "The DFT code and BoltzTraP2 26.3.1"}, "notes": ["BoltzTraP2 interpolated the bands from 95 k-points that symmetry leaves distinct, and misses further points near the edges by about 1 meV.", "Each mass is that of one parabolic band with as many holes and the same conductivity or Seebeck coefficient.", "While one sign of carrier conducts, the coefficient depends on how the relaxation time changes with energy, and not on its length. The second set of values has scattering in proportion to the density of states, which in doped crystals missed measurements by more, nearly always falling short, and sometimes had the wrong sign.", "The highest power factor is sought among the dopings of 10¹⁷ to 10²¹ per cm³ that give the coefficient the carriers' own sign, and leave the Fermi level within 0.5 eV of the gap.", "Doping only moves the Fermi level in the static crystal's bands, which is crude at 10²¹ per cm³. Phonon drag and polarons are left out, and whether the crystal can be so doped or so heated isn't calculated.", "The remaining notes are on the crystal's structure and ground state.", "r²SCAN puts Cu's and Ag's filled d levels too high, so such a compound's gap is typically 0.6 to 1.1 eV too narrow, and can close."], "caution": "Some of these results are doubtful; see the notes after them.", "values": {"net_doping_per_cm3": [1e+18, 1e+19, 1e+20, 1e+21], "seebeck_coefficient_microvolt_per_K": {"300 K": [576, 381, 206, 74], "600 K": [690, 492, 299, 127], "900 K": [745, 547, 350, 165]}, "seebeck_coefficient_with_scattering_by_density_of_states_microvolt_per_K": {"300 K": [453, 263, 120, 32], "600 K": [594, 397, 213, 72], "900 K": [665, 467, 274, 104]}, "conductivity_over_relaxation_time_1e18_per_ohm_m_s": {"300 K": [0.029, 0.29, 2.9, 27], "600 K": [0.027, 0.27, 2.7, 25], "900 K": [0.024, 0.24, 2.4, 21]}, "fermi_level_below_the_valence_band_top_eV": {"300 K": [-0.09, -0.03, 0.04, 0.17], "600 K": [-0.26, -0.14, -0.02, 0.15], "900 K": [-0.46, -0.28, -0.1, 0.12]}, "conductivity_mass_in_electron_masses": {"300 K": [0.97, 0.98, 0.98, 1.0], "600 K": [1.0, 1.0, 1.0, 1.1], "900 K": [1.2, 1.2, 1.2, 1.3]}, "seebeck_mass_in_electron_masses": {"300 K": [1.9, 1.9, 2.2, 2.5], "600 K": [2.3, 2.3, 2.3, 2.4], "900 K": [2.3, 2.3, 2.3, 2.3]}, "highest_power_factor_over_relaxation_time_1e10_W_per_m_K2_s": {"300 K": 16, "600 K": 41, "900 K": 58}, "doping_at_that_power_factor_per_cm3": {"300 K": 4e+20, "600 K": 7e+20, "900 K": 1e+21}, "seebeck_coefficient_at_that_power_factor_microvolt_per_K": {"300 K": 111, "600 K": 147, "900 K": 168}, "gap_of_these_bands_eV": 2.89}, "structure": {"cell": {"a": 5.493}, "sites": [["Cu", "3c", 0, 0.5, 0.5], ["Ta", "1b", 0.5, 0.5, 0.5], ["S", "4e", 0.2576, 0.2576, 0.2576]], "relaxed_in": "r²SCAN", "starting_structure": "a calculated one from the Materials Project"}, "ground_state": {"method": "r²SCAN", "program": "dft", "energy_above_hull_meV_per_atom": 0, "magnetic_order": "none"}, "notes_on_the_results": {"notes": ["The bands are r²SCAN's, corrected by a fit to HSE06's own levels at 40 k-points. Near the edges the fit misses a point that is left out of it by about 4 meV, on average.", "The bands have a gap of 2.89 eV, against a gap of 2.04 eV in r²SCAN with spin–orbit coupling.", "Within 0.3 eV of their top, the valence bands have maxima at R (one valley) and at R (one valley, shared by 2 bands, 0.04 eV lower). Valleys with a barrier of under 15 meV between them count as one."], "on_the_method": {"known_error": "In our only tests with gaps over 1 eV in r²SCAN, on three oxides and TiCoSb, whose gaps reach 2.2 eV, it fell short of all 14 measured coefficients, typically by a third."}}, "run_times": {"this_property": ["r²SCAN+SOC single point with band energies, 5 runs (8 atoms, 54 k-points): from 19 s (bands at 4 k-points) to 27 s (bands at 19 k-points) on 4 vCPUs (AMD EPYC), summing to 1.8 min.", "r²SCAN+SOC single point with band energies (8 atoms, 54 k-points, bands at 84 k-points): 23 s on 16 vCPUs (AMD EPYC).", "Gaussian-process model of a hybrid's correction to the bands, 3 runs: 1 to 2 s each on 4 vCPUs (AMD EPYC), summing to 5 s.", "HSE06+SOC single point with band energies, 2 runs (8 atoms, 3×3×3 k-mesh, light settings): 2.2 min (bands at 16 k-points) and 2.8 min (bands at 20 k-points) on 16 vCPUs (AMD EPYC).", "BoltzTraP2, band interpolation and Boltzmann transport (8 atoms, 18 bands, 95 irreducible k-points): 7 s on 4 vCPUs (AMD EPYC).", "BoltzTraP2, band interpolation and search for valleys (8 atoms, 18 bands, 95 irreducible k-points): 2 s on 4 vCPUs (AMD EPYC).", "Together these used 94 vCPU-minutes."]}}